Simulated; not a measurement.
{"series": "Ni through sheets with a six-atom hole (one ring) whose 6 rim atoms each carry one H", "what_changes": "the sheet", "about": "These values are gathered from the members' own records, and the series may have further members that aren't given here. A pair of members is compared in the methods that have both. The methods disagree on it if two put it in opposite orders, each by more than any stated margin, and it's otherwise too close to tell if one is within that margin. Signs are counted likewise. A percentage is null where the mean size is within the margin. Agreement between methods doesn't show that they're right.", "quantities": [{"quantity": "the barrier for one neutral atom to pass through, from where it lands on the upper face (0 where it falls into the opening; a low one can hide a deep trap, as it leaves out the energy to get away), in eV", "methods_and_checks": ["Plane-wave PAW DFT in our DFT code, on a neutral, free-standing sheet. r²SCAN+rVV10 (in TaS₂ and NbS₂, rev-vdW-DF2) relaxed the minima and paths, which the learned potential PET-MAD-S 1.6 proposed, and the other functionals are single points at its structures. The barriers are unchecked, as we found no measured one for a metal's passage through a known opening. Against related measurements, mostly on supported sheets or bulk crystals, r²SCAN+rVV10 missed two of our marks. Taking a top under the free atom's energy plus 0.3 eV as passable, it gave 4 of 5 reported outcomes (3 of them inferred with DFT's help), but not the only one that was blocked, Au at bilayer silica. For K on graphene it gave a binding 46% (0.46 eV) stronger, and a height just over 7% lower, than those on graphite, against marks of 25% and 7%. It met our marks on 6 bond lengths in graphene's holes (1.2% off on average; 4 are EXAFS fits of N-doped carbon powders) and on adatoms' sites and magnetism (5 of 6 right, but not Co's site). The search can miss a lower path or minimum. A second one, with other random starts and twice the effort, moved 5 of 58 random cases' barriers by over 0.1 eV: one down by 0.4 eV (53%), and four up by 8 to 14%. Another learned potential led DFT to a barrier over 0.1 eV lower in 2 of 27 (by 4 to 5%), and to such a deeper minimum in 1 of 28 (by 7% of its binding). Cells about twice as large moved 10 barriers by 0.05 eV on average (1.5% of their mean, but 45% of the smallest), and their binding energies by up to 7%, though the cases that depend most on the k-mesh weren't among them. In 4 cases VASP, on the same structures, differed by up to 0.02 eV in the barrier (at most 8%) and up to 0.13 eV in the binding energy (29% of that one)."], "members": [{"member": "graphene", "r²SCAN+rVV10": 0.87, "HSE06+rVV10": 0.78, "rev-vdW-DF2": 0.88, "RPBE": 0.94}, {"member": "monolayer h-BN", "note": "In r²SCAN+rVV10 the opening holds the atom 0.9 eV more tightly than the perfect sheet does, so getting away costs more than passing. At the landing from above the guest has pulled one of the sheet's atoms from its place, so the opening has changed.", "r²SCAN+rVV10": 0.65, "HSE06+rVV10": 0.59, "rev-vdW-DF2": 0.57, "RPBE": 0.52}], "agreement": {"margin": 0.1, "all methods": {"on_each_member's_sign": {"agree": 2, "disagree": 0}, "on_each_pair's_order": {"agree": 1, "disagree": 0}}, "HSE06+rVV10 against r²SCAN+rVV10": {"on_each_member's_sign": {"agree": 2, "disagree": 0}, "on_each_pair's_order": {"agree": 1, "disagree": 0}, "mean_difference": -0.075, "mean_absolute_difference_as_percent_of_the_mean_size": 9.9, "mean_absolute_difference_in_changes_between_members_as_percent_of_their_mean_size": 13.6}, "rev-vdW-DF2 against r²SCAN+rVV10": {"on_each_member's_sign": {"agree": 2, "disagree": 0}, "on_each_pair's_order": {"agree": 1, "disagree": 0}, "mean_difference": -0.035, "mean_absolute_difference_as_percent_of_the_mean_size": 5.9, "mean_absolute_difference_in_changes_between_members_as_percent_of_their_mean_size": 40.9}, "RPBE against r²SCAN+rVV10": {"on_each_member's_sign": {"agree": 2, "disagree": 0}, "on_each_pair's_order": {"agree": 1, "disagree": 0}, "mean_difference": -0.03, "mean_absolute_difference_as_percent_of_the_mean_size": 13.2, "mean_absolute_difference_in_changes_between_members_as_percent_of_their_mean_size": 90.9}}}, {"quantity": "the atom's binding energy in the deepest minimum that was found at the opening with the sheet's atoms in their places, from the free atom (positive where it binds), in eV", "methods_and_checks": ["Plane-wave PAW DFT in our DFT code, on a neutral, free-standing sheet. r²SCAN+rVV10 (in TaS₂ and NbS₂, rev-vdW-DF2) relaxed the minima and paths, which the learned potential PET-MAD-S 1.6 proposed, and the other functionals are single points at its structures. The barriers are unchecked, as we found no measured one for a metal's passage through a known opening. Against related measurements, mostly on supported sheets or bulk crystals, r²SCAN+rVV10 missed two of our marks. Taking a top under the free atom's energy plus 0.3 eV as passable, it gave 4 of 5 reported outcomes (3 of them inferred with DFT's help), but not the only one that was blocked, Au at bilayer silica. For K on graphene it gave a binding 46% (0.46 eV) stronger, and a height just over 7% lower, than those on graphite, against marks of 25% and 7%. It met our marks on 6 bond lengths in graphene's holes (1.2% off on average; 4 are EXAFS fits of N-doped carbon powders) and on adatoms' sites and magnetism (5 of 6 right, but not Co's site). The search can miss a lower path or minimum. A second one, with other random starts and twice the effort, moved 5 of 58 random cases' barriers by over 0.1 eV: one down by 0.4 eV (53%), and four up by 8 to 14%. Another learned potential led DFT to a barrier over 0.1 eV lower in 2 of 27 (by 4 to 5%), and to such a deeper minimum in 1 of 28 (by 7% of its binding). Cells about twice as large moved 10 barriers by 0.05 eV on average (1.5% of their mean, but 45% of the smallest), and their binding energies by up to 7%, though the cases that depend most on the k-mesh weren't among them. In 4 cases VASP, on the same structures, differed by up to 0.02 eV in the barrier (at most 8%) and up to 0.13 eV in the binding energy (29% of that one)."], "members": [{"member": "graphene", "r²SCAN+rVV10": 1.45, "HSE06+rVV10": 0.74, "rev-vdW-DF2": 1.79, "RPBE": 1.15}, {"member": "monolayer h-BN", "note": "At the landing from above the guest has pulled one of the sheet's atoms from its place, so the opening has changed.", "r²SCAN+rVV10": 1.56, "HSE06+rVV10": 0.77, "rev-vdW-DF2": 1.82, "RPBE": 1.16}], "agreement": {"margin": 0.1, "all methods": {"on_each_member's_sign": {"agree": 2, "disagree": 0}, "on_each_pair's_order": {"agree": 0, "disagree": 0, "too_close_to_tell": 1}}, "HSE06+rVV10 against r²SCAN+rVV10": {"on_each_member's_sign": {"agree": 2, "disagree": 0}, "on_each_pair's_order": {"agree": 0, "disagree": 0, "too_close_to_tell": 1}, "mean_difference": -0.75, "mean_absolute_difference_as_percent_of_the_mean_size": 49.8, "mean_absolute_difference_in_changes_between_members_as_percent_of_their_mean_size": 72.7}, "rev-vdW-DF2 against r²SCAN+rVV10": {"on_each_member's_sign": {"agree": 2, "disagree": 0}, "on_each_pair's_order": {"agree": 0, "disagree": 0, "too_close_to_tell": 1}, "mean_difference": 0.3, "mean_absolute_difference_as_percent_of_the_mean_size": 19.9, "mean_absolute_difference_in_changes_between_members_as_percent_of_their_mean_size": 72.7}, "RPBE against r²SCAN+rVV10": {"on_each_member's_sign": {"agree": 2, "disagree": 0}, "on_each_pair's_order": {"agree": 0, "disagree": 0, "too_close_to_tell": 1}, "mean_difference": -0.35, "mean_absolute_difference_as_percent_of_the_mean_size": 23.3, "mean_absolute_difference_in_changes_between_members_as_percent_of_their_mean_size": 90.9}}}]}